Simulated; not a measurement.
{"property": "adsorption energy beyond DFT", "adsorbate": "RuCp2", "adsorbate_name": "bis(cyclopentadienyl)ruthenium", "adsorbate_formula": "C10H10Ru", "surface": "bare monoclinic ZrO₂(-111)", "series": ["Adsorption of compounds of Ru on bare monoclinic ZrO₂(-111), changing the ligands", "Adsorption of the compounds MCp2 on bare monoclinic ZrO₂(-111), changing the central atom M", "Adsorption of RuCp2 on bare oxides, changing the oxide", "Adsorption of RuCp2 on monoclinic ZrO₂(-111), changing how the surface is ended"], "definition": "The energy of the slab with one adsorbate, less those of the relaxed clean slab and the free adsorbate, so that a negative one means binding. It has no zero-point, thermal or spin–orbit term.", "slab": "The slab was cut from the bulk crystal, with 3 trilayers, of which the lowest is held. Its back is bare and relaxed. Its cell has 72 O and 36 Zr, and one adsorbate on one side, which is 0.75 per nm².", "structures": "A value beyond DFT is from single points on r²SCAN+rVV10's lattice and structures, and not at its own minimum. The structure with the adsorbate is the lowest found in which it stays whole, from poses that learned potentials proposed. Its C is near enough to the surface's Zr for a long or partial bond.", "methods": {"RPA": "Exact exchange and the RPA's correlation on PBEsol's orbitals, with PAW, cutoffs of 570 eV for the orbitals and 200 eV for the response, and the DFT code's own corrections for that cutoff and for the mesh. It takes the whole slab, without spin, in a cell 26 Å high, with the Γ point, and the free adsorbate in a box. rSE adds renormalised single excitations.", "the functionals": "Plane-wave PAW DFT, with a dipole correction and Gaussian smearing of 0.01 eV, extrapolated to none. r²SCAN+rVV10 relaxed the slabs at a cutoff of 570 eV with the Γ point. rev-vdW-DF2, RPBE-D3, HSE06-D3 and ωB97M-V are self-consistent single points on those structures, at 510 eV (570 for ωB97M-V). D3 is the dftd3 library's, with zero damping for RPBE and Becke–Johnson damping for HSE06. The free adsorbate is in a box, at Γ, relaxed from a conformer that the learned potential OrbMol chose. The DFT code's cutoffs are the middle of a smooth edge, and its single points have its search for lower electronic states. The slab's runs have no spin, and that with the adsorbate was tested for a magnetic state."}, "known_errors": {"beyond DFT": "This sort of face and adsorbate is unchecked against measurements. Against 13 measured energies of small molecules on bare TiO₂, RPA+rSE erred by 0.23 eV (29%) on average, nearly all by binding too strongly, which missed our marks; RPA erred by 0.06 eV (8%) on average, which met our marks; r²SCAN+rVV10 erred by 0.14 eV (18%) in the same cases. rSE can overshoot in bonds to a metal with an empty d shell. In 76 adsorptions on covalent faces, mostly weak ones (with a median of 0.4 eV), correcting a cluster to CCSD(T) moved RPA+rSE by 0.03 eV (6%) on average, and the RPA alone lay 0.09 eV (17%) from the result. In tests of convergence alone, a finer mesh or a higher response cutoff moved the RPA by 0.01 eV (1%) on average.", "the functionals": "Against 25 measured energies of small molecules on bare MgO, TiO₂ and ZnO, r²SCAN+rVV10 passed our check. It missed them by 0.12 eV on average (20% of their mean), always binding too strongly, and changes between like cases by 0.08 eV (23%). The other methods' errors in the energies were 9% in rev-vdW-DF2, 17% in RPBE-D3, 24% in HSE06-D3 and 19% in ωB97M-V. None of those adsorbates had Ru, so this case counts as unchecked. In 76 adsorptions of molecules on silicon and, less often, its oxide and nitride, mostly weak ones, the mean differences from our values corrected to CCSD(T) were 8% (0.05 eV) for r²SCAN+rVV10, 10% for rev-vdW-DF2, 12% for ωB97M-V, 15% for RPBE-D3 and 17% for HSE06-D3. In 70 random cases, two searches that were at least as thorough as this one differed by over 0.05 eV in five (by up to 1.2 eV, or about 50%), and in a sixth only one of them found a minimum with the molecule whole. So a lower structure is missed in a few per cent or more. In 25 cases, 1.3 to 2 times the area moved the energy by 0.02 eV on average (1%), and 0.19 at most. In 27 cases on nine crystalline faces, a slab half as thick again moved it by 0.01 eV on average (1%) and 0.08 at most, but on rutile TiO₂(110) the thickness moved it by up to 0.3 eV (12%)."}, "adsorption_energy_eV": {"RPA+rSE": -0.93, "RPA": -0.73, "r²SCAN+rVV10": -0.92, "rev-vdW-DF2": -0.72, "RPBE-D3": -0.76, "HSE06-D3": -1.04, "ωB97M-V": -1.0}, "agreement": "All the methods agree on the sign.", "parts_of_RPA+rSE_eV": {"without_correlation": 0.64, "RPA_correlation": -1.37, "single_excitations": -0.2}, "structure": {"about": "In Å, from the slab's nearest atom, with z along the outward normal.", "cell_ang": [[11.97, 0.0, 0.0], [-4.981, 11.115, 0.0], [0.0, 0.0, 30.0]], "adsorbate": ["Ru 0.03 -3.47 3.54", "C -0.76 -4.94 2.14", "C 0.60 -4.65 1.80", "C 0.68 -3.25 1.48", "C -0.63 -2.68 1.62", "C -1.52 -3.74 2.02", "H -1.13 -5.92 2.40", "H 1.41 -5.35 1.78", "H 1.57 -2.68 1.25", "H -0.88 -1.64 1.44", "H -2.58 -3.64 2.21", "C 1.33 -3.83 5.24", "C -0.01 -4.18 5.59", "C -0.82 -3.00 5.48", "C 0.03 -1.92 5.07", "C 1.35 -2.44 4.92", "H 2.17 -4.50 5.22", "H -0.36 -5.16 5.88", "H -1.87 -2.93 5.68", "H -0.28 -0.91 4.90", "H 2.22 -1.87 4.62"], "nearest_atoms_of_the_slab": ["O 0.00 0.00 0.00", "O -2.74 -0.95 -0.51", "O -0.66 -7.36 0.01", "O 2.98 -0.88 -0.43", "O 2.95 -4.69 -0.53", "O -3.34 -4.60 -0.43", "O -0.14 -2.43 -1.33", "Zr 1.03 -4.26 -1.39", "O -0.91 -4.80 -1.01", "Zr -2.14 -3.04 -1.14", "Zr 1.11 -0.78 -1.45", "Zr 4.15 -2.78 -0.89", "O 2.27 -2.70 -2.12", "Zr -2.19 -6.48 -0.90", "Zr -1.51 0.94 -0.90", "O 2.32 -8.28 -0.43", "O 1.46 -6.27 -1.93", "Zr 3.52 -6.73 -1.14"]}, "run_times": ["the RPA on PBEsol's orbitals, in the DFT code, 2 runs (108 to 129 atoms): 83 to 85 s each on one H200.", "the RPA on PBEsol's orbitals, for the free adsorbate, in the DFT code (21 atoms): 56 s on one H200."]}